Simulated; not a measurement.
{"formula": "Tl2PbUBr8", "space_group": "P-1", "property": "magnetic ordering temperature, exchange couplings and magnons", "method": {"name": "r²SCAN+U (U = 1 eV on uranium) fit to collinear orders' energies, with a classical Monte Carlo", "program": "The DFT code and UppASD 6.0.2", "known_error": "Our tests had too few crystals with such spins to give its error."}, "notes": ["These values belong to the calculated collinear order, which may well not be the real one, and another order would have others.", "The couplings are from the energies of collinear orders, with the relaxed crystal held. 14 runs were made, in cells of up to 24 atoms. The k-meshes have 12 to 18 points.", "The Curie–Weiss temperature is much rougher than an ordering temperature, and can have the wrong sign where couplings compete.", "With the same couplings, quantum spins S would have mean-field and Curie–Weiss temperatures (S + 1)/S times as large as these classical ones.", "With a U the couplings and magnons may still be too strong. Classical spins order too low, which can hide that in the temperature.", "The remaining notes are on the crystal's structure and ground state.", "The ground state's moments on uranium are the spins alone, without the orbital moments that spin–orbit coupling brings. The real moments on uranium, and their order, may be quite different, or they may vanish.", "An order of f orbitals can distort a crystal far more here than it really does.", "Without spin–orbit coupling, the gap in r²SCAN+U of a compound of Pb, Bi or Po can be far wider than the real one, as it is in PbTe and Bi₂Te₃.", "With spin–orbit coupling a gap in r²SCAN+U is usually too narrow, so it needn't be nearer the real one than the gap without.", "r²SCAN+U can choose the wrong magnetic order, or give one to a crystal that really has none."], "caution": "Some of these results are doubtful; see the notes after them.", "values": {"curie_temperature_K": null}, "structure": {"cell": {"a": 7.307, "b": 8.011, "c": 8.897, "alpha": 74.88, "beta": 72.97, "gamma": 73.8}, "sites": [["Tl", "2i", 0.4348, 0.3752, 0.2764], ["Pb", "1a", 0, 0, 0], ["U", "1b", 0, 0, 0.5], ["Br", "2i", 0.1721, 0.6458, 0.5557], ["Br", "2i", 0.2118, 0.6257, 0.0236], ["Br", "2i", 0.2497, 0.0742, 0.6535], ["Br", "2i", 0.2632, 0.0489, 0.1957]], "relaxed_in": "r²SCAN+U (U = 1 eV on uranium)", "starting_structure": "a calculated one from the Alexandria database"}, "ground_state": {"method": "r²SCAN+U", "program": "dft", "energy_above_hull_meV_per_atom": 42, "magnetic_order": "ferromagnetic", "kind_of_order_is_decided_in_this_method": false}, "notes_on_the_results": {"notes": ["The fit is too poor for any of the figures below to be given as a value. Such a misfit comes from couplings of more than two spins, from orbitals that are filled differently in different orders, or from longer couplings than could be fitted.", "They are fitted to E = −Σ J e·e over pairs of unit vectors, so a positive J favours parallel spins. There are 4 couplings, out to 9.2 Å, which take in those of longer bonds. Of the couplings, 2 are too small to tell from none, and taken as none. The fit misses the energies by 0.00 meV per spin, where those energies span 0.05 meV per spin. The spins are U 2.0 μB, by the orders' net moments. Spin–orbit coupling is left out, and the functional describes the f moments of U badly, so what follows may be far from the truth.", "The chief couplings in meV, each with the first atom's number of such neighbours: U–U 0.00 (2 at 7.31 Å), −0.02 (2 at 8.90 Å).", "All of one atom's couplings add up to: U −0.04 meV.", "Cooled in UppASD, the model ends in a spiral or canted state, 0.04 meV per spin below this order. In that state the U–U pairs at 7.31 Å that are parallel in this order have a mean cosine of −1.00, and the U–U pairs at 8.90 Å that are parallel in this order have a mean cosine of −1.00.", "In a classical Monte Carlo (UppASD) the cooled state orders at 0.06 K, against 0.16 K in mean field. That state isn't the collinear order that was calculated. In one direction its order has next to no stiffness, since its layers or chains are hardly coupled or since couplings cancel, and a lone layer or chain of such spins never quite orders. So the Monte Carlo's figure is only an estimate: the temperature at which the order spreads across the finite sample that was simulated, or across one of its layers. Whether and where the real crystal orders would depend on its anisotropy and on quantum fluctuations, which are left out. The Curie–Weiss temperature is −0.16 K for these classical spins.", "The remaining notes are on the crystal's structure and ground state.", "The crystal's relaxation moved far from the starting structure.", "The crystal's relaxation began in space group P2/m with 12 atoms in the primitive cell, and didn't keep that symmetry.", "The magnetic order is undecided, since the lowest states are too close to rank with confidence."]}, "run_times": {"this_property": ["r²SCAN+U single point, 14 runs (24 atoms, spin-polarised): from 18 s to 99 s (both of those: 12 k-points) on 16 vCPUs, summing to 11 min.", "UppASD, classical Heisenberg Monte Carlo temperature scan with the model's ground state (1 spin and 2 couplings per cell, supercells of some thousands of spins): 34 s on 16 vCPUs (AMD EPYC).", "Together these used 3.0 vCPU-hours."]}}